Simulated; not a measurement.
{"formula": "La2CoIn8", "space_group": "P4/mmm", "property": "magnetic moments under pressure", "method": {"name": "r²SCAN, from cells of slightly less and more volume with the shape and atoms relaxed, at 0 K", "program": "dft", "known_error": "In our tests of r²SCAN on three strongly magnetic metals, the net moment's fall with pressure was within 12% of the measured one in two of them, but three times too small in YFe₂, and in 29 crystals whose d ln m/d ln V was 1 or more, another meta-GGA found no magnetic order in half, and typically differed by a factor of two in the rest."}, "notes": ["The remaining notes are on the crystal's structure and ground state.", "r²SCAN puts the magnetic metals Cr, Fe and Co too low in energy beside many of their compounds, so one that has been made can seem unstable, most of all where that element is among its competing phases."], "caution": "The crystal's structure or ground state is in some doubt; see the notes after the results.", "values": {"log_moment_slope_with_log_volume": 5.37, "hydrostatic_bulk_modulus_GPa": 58.8}, "structure": {"cell": {"a": 4.692, "c": 12.416}, "sites": [["La", "2g", 0, 0, 0.304], ["Co", "1a", 0, 0, 0], ["In", "2e", 0, 0.5, 0.5], ["In", "2h", 0.5, 0.5, 0.3045], ["In", "4i", 0, 0.5, 0.1152]], "relaxed_in": "r²SCAN", "starting_structure": "a calculated one, made by putting other elements into a structure from the Materials Project or the Crystallography Open Database and relaxing it with the learned potential PET-OMat"}, "ground_state": {"method": "r²SCAN", "program": "dft", "energy_above_hull_meV_per_atom": 14, "magnetic_order": "antiferromagnetic"}, "repeats": [{"of": "a calculation under pressure", "report": ["It gave no result. It was stopped before it finished."], "run_times": {"this_calculation": ["The learned potential PET-OMat, finite-difference Hessian to precondition DFT's relaxation (22 atoms): 10 s on 4 vCPUs (AMD EPYC)."]}}], "notes_on_the_results": {"notes": ["With 2% less and more volume (steps of 0.02 in ln V), and the shape and atoms relaxed, in the same magnetic order, the pressure changes by +1.23 and −1.12 GPa, which is a bulk modulus of 58.8 GPa. Each 1% of volume changes a by 0.35% and c by 0.29%.", "The integral of the spin density's size, which is 0.14 μB per atom, changes by −11.56% when squeezed and by +9.92% when stretched, so d ln m/d ln V is 5.37.", "The remaining notes are on the crystal's structure and ground state.", "Only some starts reach its moments, and DFT often gives such a metal moments that the real one lacks, so this one's may not be real."]}, "run_times": {"this_property": ["r²SCAN relaxation in a fixed cell, 7 runs (22 atoms, 192 k-points, spin-polarised): from 33 s (1 step) to 84 s (4 steps) on 16 vCPUs (AMD EPYC), summing to 5.7 min."]}}